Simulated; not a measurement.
{"material": "amorphous Ge₃₉S₆₁", "nominal_atomic_percent": {"Ge": 39.0, "S": 61.0}, "how_its_cells_were_made": "A learned potential (a NEP) cooled 6 melts of about 100 atoms (starting temperature 1200 K) at 0.7 K/ps, under 0.3 GPa, and another, PET-MAD, annealed them. VASP, in r²SCAN+rVV10 without spin, then relaxed each glass's atoms and volume at 0 K. The melts were cooled under a load, which was chosen to bring six trial glasses near their measured densities. So fast a quench leaves more disorder than a real glass has, and the composition may really crystallise or unmix.", "cell": "Number 1 of 6. One cell's values scatter about the glass's.", "atoms_in_the_cell": {"Ge": 39, "S": 61}, "structure": {"method": "A learned potential's quench, last relaxed in r²SCAN+rVV10 by our DFT code.", "cubic_cell_side_angstrom": 13.962, "positions_angstrom": {"Ge": [[13.08, 0.17, 3.14], [1.43, 1.32, 13.32], [10.15, 6.51, 12.61], [7.53, 13.3, 5.81], [10.99, 7.47, 9.39], [4.69, 4.55, 13.53], [13.13, 2.01, 10.22], [5.61, 10.97, 7.5], [3.13, 9.65, 6.73], [11.35, 9.63, 7.52], [5.83, 13.81, 2.78], [13.31, 12.25, 9.24], [2.36, 12.81, 1.85], [5.77, 4.77, 1.94], [1.71, 11.08, 9.74], [4.75, 12.52, 12.85], [12.16, 6.63, 1.54], [6.31, 5.29, 6.93], [4.38, 7.39, 4.68], [11.19, 8.84, 3.96], [4.98, 11.06, 0.92], [10.62, 0.9, 12.2], [1.4, 5.49, 0.08], [12.57, 2.05, 1.44], [7.18, 0.95, 13.64], [2.24, 8.16, 11.42], [1.26, 4.72, 10.66], [3.79, 0.82, 12.4], [8.45, 5.03, 9.65], [4.14, 11.17, 10.74], [13.64, 10.85, 2.27], [10.46, 13.13, 10.22], [6.04, 7.88, 2.18], [10.17, 13.09, 1.18], [8.28, 4.65, 3.94], [7.96, 2.31, 7.47], [10.33, 9.48, 0.51], [2.52, 1.78, 9.35], [10.43, 1.27, 4.61]], "S": [[8.55, 2.81, 9.54], [11.22, 6.63, 3.55], [9.46, 2.91, 5.85], [11.75, 12.28, 2.8], [3.75, 11.78, 6.54], [6.02, 11.61, 9.56], [7.79, 0.16, 7.84], [11.6, 2.82, 11.54], [6.54, 5.99, 9.05], [6.59, 11.8, 2.29], [12.5, 0.8, 5.25], [9.84, 9.37, 9.18], [8.97, 8.27, 13.21], [0.86, 0.79, 11.01], [7.27, 1.27, 1.88], [5.71, 0.28, 4.95], [1.58, 6.74, 9.81], [7.01, 12.95, 12.65], [3.13, 3.6, 10.77], [12.69, 7.94, 8.05], [7.44, 11.13, 6.28], [9.6, 9.72, 2.61], [11.89, 7.04, 11.35], [10.3, 11.4, 13.48], [12.33, 11.6, 7.26], [13.25, 9.54, 4.16], [10.91, 5.23, 0.31], [0.99, 12.83, 3.65], [8.95, 2.13, 13.1], [12.42, 8.64, 0.57], [5.07, 8.81, 7.46], [1.45, 9.5, 8.13], [4.23, 5.87, 6.27], [10.01, 9.13, 5.81], [13.86, 3.81, 9.1], [11.98, 0.23, 13.93], [2.46, 8.51, 4.94], [0.84, 9.9, 11.5], [4.29, 8.91, 10.98], [7.55, 6.32, 1.82], [9.32, 13.26, 4.54], [10.51, 2.21, 2.61], [2.54, 7.33, 13.49], [1.35, 12.92, 13.88], [0.03, 4.68, 12.53], [4.16, 0.44, 10.22], [8.39, 5.38, 11.84], [4.14, 6.59, 2.52], [2.81, 3.92, 0.79], [0.23, 5.82, 1.97], [7.97, 6.08, 5.77], [6.08, 8.76, 4.22], [6.07, 3.74, 3.83], [3.16, 10.76, 2.17], [3.87, 0.5, 1.92], [5.96, 3.08, 6.97], [10.23, 5.61, 8.49], [5.87, 9.08, 0.34], [12.18, 11.78, 11.05], [5.53, 2.31, 12.8], [12.23, 0.43, 8.83]]}}, "density": {"method": "The volume that VASP's r²SCAN+rVV10 gave after the learned potential's quench.", "known_error": "It was about 4% under the measured density in 32 chalcogenide glasses and films.", "g_per_cm3": 2.92}, "thermal_conductivity": {"method": "Calculated by the harmonic theory of Allen and Feldman, in r²SCAN+rVV10 without spin, by our plane-wave PAW DFT code. That relaxed the cell's atoms again at its volume, to 0.003 eV/Å, and found its force constants by perturbation theory, at 300 eV and Γ. They were interpolated to 4×4×4 wavevectors, with the long-ranged forces of the Born charges. A mode's diffusivity sums its couplings to the others by the heat flux, and we gave that sum's delta function a Gaussian's standard deviation of 0.58 meV, which is four spacings of the lower half of the modes. The modes have Bose–Einstein statistics, and the structure is frozen at every temperature. Anharmonicity, the long free paths of sound waves, any electrons' heat and a film's interfaces are left out.", "known_error": "It usually reads low, and it failed its check on changes. For about 35 chalcogenide glasses and films at room temperature, it gave a median of about 0.75 of the measured value, and 0.6 to 1.15 for eight in ten. Most bulk selenides read about 0.7, as did Ge₂Sb₂Te₅, the best-measured film, while one laboratory's films and two Te-rich glasses mostly read high. It followed the changes among bulk Ge–Ga–Se glasses, but among like tellurides it did worse than assuming none. Other temperatures are unchecked, and many such glasses soften or crystallise below 600 K.", "at_300_k_w_per_m_k": 0.223, "along_x_y_and_z_at_300_k_w_per_m_k": [0.196, 0.237, 0.235], "by_temperature_w_per_m_k": {"100 K": 0.175, "150 K": 0.198, "200 K": 0.211, "250 K": 0.218, "300 K": 0.223, "400 K": 0.228, "500 K": 0.231, "600 K": 0.232}}, "dielectric_response": {"method": "Perturbation theory in r²SCAN+rVV10 by our DFT code, on one shifted k-point, with the ions' part from the harmonic modes at Γ. One soft mode can dominate that part in a cell.", "known_error": "These weren't checked against measurements, and defect levels in a quenched cell's gap can inflate them. In 99 chalcogenide cells the electronic constant was a median 6% above that of a method in VASP, and the static one 9%.", "electronic_dielectric_constant": 5.34, "static_dielectric_constant": 8.19, "mean_born_charges_e": {"Ge": 2.28, "S": -1.46}}, "run_times": ["r²SCAN+rVV10 relaxation, perturbation theory with a field and Allen–Feldman sums in our DFT code (100 atoms): 528 s on 16 vCPUs (AMD EPYC)."]}